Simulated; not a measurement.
{"formula": "V2FeNi5", "space_group": "Pbam", "property": "relaxed structure and formation energy", "method": {"name": "r²SCAN", "program": "dft", "known_error": "On magnetic metals in our tests, it missed measured formation enthalpies by 0.08 eV per atom and volumes by 2% on average. Its competing phases and elements may have used any of our builds. Put on one zero, their energies agreed within 0.13 meV per atom in nine of ten, but about one magnetic run in fifty ended in another state."}, "notes": ["A learned potential took the relaxation's first steps, and DFT finished it. No distortion of lower symmetry was looked for, except any that an order of spins or orbitals brings, so the crystal may be unstable against one.", "The hull is built from a list of measured and predicted phases of these elements, in the same method. Most of those were relaxed by a learned potential and then loosely by DFT, which in a few left the potential's cell as it was.", "In our tests the cohesive energies of 22 transition metals missed by 0.4 eV per atom on average, and a compound carries its elements' errors in proportion.", "The states at the Fermi level are averaged over about 0.1 eV.", "A label such as Ni1 counts that element's sites, in the structure's order.", "The formation energy is relative to bcc V, ferromagnetic bcc Fe and ferromagnetic fcc Ni.", "Our list of phases has no other structure of this formula, so none was compared.", "r²SCAN puts the magnetic metals Cr, Fe and Co too low in energy beside many of their compounds, so one that has been made can seem unstable, most of all where that element is among its competing phases. In our tests, the formation energies of CoSb, Co₂P, Zr₂Co, HfCo₂, FeGe, FeSi and Cr₃Si lay about 0.1 to 0.2 eV per atom above measured ones, but those of Pt's alloys with Cr or Fe (CrPt₃, FePt, FePt₃ and Fe₃Pt) lay about as far below.", "r²SCAN can give a metal moments that are too large, or that the real one lacks, and can choose the wrong order."], "structure": {"cell": {"a": 5.044, "b": 10.092, "c": 3.497}, "sites": [["V", "4g", 0.2451, 0.1252, 0], ["Fe", "2b", 0, 0, 0.5], ["Ni", "2d", 0, 0.5, 0.5], ["Ni", "4g", 0.2428, 0.3744, 0], ["Ni", "4h", 0.0096, 0.7501, 0.5]], "relaxed_in": "r²SCAN", "before_relaxation": {"source": "a calculated one from the Alexandria database", "space_group": "Pbam", "cell": {"a": 5.062, "b": 10.118, "c": 3.506}, "sites": [["V", "4g", 0.2315, 0.1199, 0], ["Fe", "2b", 0, 0, 0.5], ["Ni", "2d", 0, 0.5, 0.5], ["Ni", "4g", 0.2382, 0.3733, 0], ["Ni", "4h", 0.0177, 0.7494, 0.5]]}}, "values": {"formation_energy_eV_per_atom": -0.154, "energy_above_hull_meV_per_atom": 51, "cohesive_energy_eV_per_atom": 4.81, "band_gap_eV": 0.0, "states_at_fermi_level_per_eV_per_atom": 0.66, "unenhanced_sommerfeld_coefficient_mJ_per_K2_per_mol_of_atoms": 1.55, "density_g_per_cm3": 8.42, "volume_Å3_per_atom": 11.13, "magnetic_order": "ferrimagnetic", "kind_of_order_is_decided_in_this_method": true, "net_moment_μB_per_formula_unit": 0.26, "dimensions_of_bonding": 3, "is_polar": false, "nearest_neighbours_Å": {"Ni–Ni": 2.48, "V–Fe": 2.49, "V–Ni": 2.49}, "neighbours": {"V": "10 Ni at 2.49 to 2.53 Å and 2 Fe at 2.49 Å [cuboctahedron]", "Fe": "4 V at 2.49 Å and 8 Ni at 2.52 Å [cuboctahedron]", "Ni1": "6 Ni (4 at 2.48 and 2 at 2.52 Å), 4 V at 2.51 Å and 2 Fe at 2.52 Å [cuboctahedron]", "Ni2": "6 Ni (2 at 2.48, 2 at 2.49 and 2 at 2.50 Å), 4 V (1 at 2.51, 1 at 2.52 and 2 at 2.53 Å) and 2 Fe at 2.52 Å [cuboctahedron]", "Ni3": "4 V (2 at 2.49 and 2 at 2.51 Å), 7 Ni (2 at 2.49, 2 at 2.50 and 3 at 2.52 Å) and 1 Fe at 2.52 Å [cuboctahedron]"}, "shortest_distances_of_other_pairs_Å": {"V–V": 3.5, "Fe–Fe": 3.5}, "lowest_mixture_of_other_formulas": [{"formula": "VNi3", "space_group": "I4/mmm", "share_of_atoms": 0.833, "formation_energy_eV_per_atom": -0.223, "structure_is_from": "the Materials Project"}, {"formula": "VFe3", "space_group": "Immm", "share_of_atoms": 0.167, "formation_energy_eV_per_atom": -0.115, "structure_is_from": "our own calculations"}], "energy_above_that_mixture_meV_per_atom": 51}, "run_times": {"relaxation_and_ground_state": ["The learned potential PET-OMat, first guess at the structure, which DFT may not use (16 atoms): 11 s on 4 vCPUs (AMD EPYC).", "r²SCAN single point (16 atoms, 60 k-points, spin-polarised): 2.1 min on 4 vCPUs (Intel Xeon).", "r²SCAN relaxation (16 atoms, 216 k-points, spin-polarised, 6 steps): 54 s on 16 vCPUs (Intel Xeon).", "r²SCAN single point (16 atoms, 180 k-points, light settings): 16 s on 4 vCPUs (Intel Xeon).", "r²SCAN single point, 29 runs (spin-polarised): from 9 s (16 atoms, 192 k-points, light settings) to 4.1 min (32 atoms, 96 k-points, light settings) on 16 vCPUs, summing to 26 min.", "r²SCAN single point with band energies (16 atoms, 512 k-points, bands at 240 k-points, spin-polarised): 89 s on 16 vCPUs (Intel Xeon).", "Together these used 7.7 vCPU-hours."]}}